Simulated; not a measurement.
{"step": "Al(acac)(CH3)* → Al(CH3)* + acac*", "abbreviations": {"acac": "acetylacetonate, C5H7O2"}, "face": "Ni₂Al₃(10-11)", "about": "Part of a network of reactions for the thermal atomic layer deposition of Ni2Al3 on itself. The slab was cut from the crystal at rev-vdW-DF2's lattice (a = 4.023, c = 4.895 Å), and is 8.5 Å thick, with its lowest 56% of atoms held and Al outermost. In rev-vdW-DF2 it had the lowest surface energy of 27 endings of 9 low-index faces that aren't polar, each in its smallest cell, at chemical potentials midway between those of the film's equilibria with its two neighbouring solids. In rev-vdW-DF2's tests of this slab with Cl, CO and an adatom, a finer k-mesh than the energies' moved an energy of adsorption by up to 0.01 eV (0.9%), a wider cell (where the site was the same) by 0.01 eV (0.9%), and more held layers by 0.04 eV (2.9%), where the percentages are of those energies' mean size.", "method": "Plane-wave PAW DFT in our DFT code. rev-vdW-DF2 made the structures and vibrations, from starts that learned potentials proposed, and r²SCAN+rVV10, optB88-vdW and RPBE are single points on those structures. optB88-vdW is close kin to rev-vdW-DF2, so their agreement shows little, and RPBE has no dispersion, so it binds large fragments too weakly. A star marks what is adsorbed. Each fragment is alone in its cell on a clean face, where a film that grows is crowded and rough. Energies are electronic, with no zero-point energy unless they say so. The slab is Al60Ni30, with its lowest 50 atoms held, in a cell of 1.21 nm² by 27.5 Å, with a dipole correction. Its k-mesh is 2×2 shifted for structures and 3×3 for energies, which are extrapolated from a Gaussian smearing of 0.2 eV. Each energy had a search for lower electronic states. rev-vdW-DF2's also tested for a magnet, and the other methods have spin only where it found one. Wavenumbers are with the slab held still, so by the reduced mass the stretch of a bond to one of its atoms is too low, by up to about half where that atom is much the lighter. Reactants and products are each at their lowest found, and apart, from runs that aren't among those timed here. Atoms count as bonded within 1.22 times the sum of their covalent radii plus 0.1 Å, and hollows of different stacking aren't told apart.", "search": "The learned potential PET-MAD began 32 scans, and refined the lowest, which it also tried at 24 other places. Another learned potential climbed from 32 copies of the lowest tops. DFT tried 2 of the lowest paths, and a lower one may exist. Moves between sites and conformers are taken to be faster than the step. One calculator jumped between all these structures, which is the likely cause of any warning on its trajectory's energy.", "known_errors": ["Against 15 barriers of small molecules on Ru, Rh, Ir and NiAl, derived from measurements (three are those of functionals that match molecular beams, one of them RPBE), the mean absolute error was 0.41 eV (46% of the mean size) in rev-vdW-DF2, 0.50 (55%) in r²SCAN+rVV10, 0.35 (39%) in optB88-vdW and 0.16 (18%) in RPBE. On average rev-vdW-DF2 put the 7 from the gas 0.56 eV (77%) too low, the 5 splittings on the surface 0.29 eV (31%) too low and the 3 recombinations 0.28 eV (22%) too high. In rev-vdW-DF2, 29 differences between them of over 0.2 eV (0.87 on average) were 58% off, and 86% had the right sign. So rev-vdW-DF2 missed our pass mark (0.2 eV and 25%, with differences under 50% off and 85% right in sign). RPBE met it. Trends between faces are barely tested. No measured case had a halogen, a precursor or a large ligand, or was on Mo or a silicide.", "In all 26 whole reactions that were checked against tabulated enthalpies (of metal halides, carbonyls and RuO₄), all four methods put the way from the gaseous precursor to the film too far uphill, by a mean 1.6 to 1.9 eV a molecule (47% to 57% of the mean size). Their spread doesn't show this error, and how it's shared among the steps is unknown.", "A random 162 steps were searched again on PET-MAD alone, about three times as hard and from another seed. In rev-vdW-DF2 its top was over 0.1 eV lower (about 14% of a typical barrier) in 24, and that much higher in 11. Only 10 of the lower ones were converged saddles that lead to the products, and those were at most 0.5 eV lower.", "As a test of the program alone, VASP made r²SCAN+rVV10 single points on the same structures for 1099 steps of smaller fragments without spin. Its barriers differed from our DFT code's by a mean 0.004 eV (0.6% of their mean size), and by at most 0.03."], "outcome": "The top is a saddle that was converged on DFT's forces, with a negative curvature along its mode. DFT relaxations from its two sides gave the structures before and after it. Those could stop at 0.05 eV/Å, so either may be a shelf and no true minimum. It's the highest point of a path of several stages, not all of which DFT followed.", "top_above_the_reactants_eV": {"rev-vdW-DF2": 1.01, "r²SCAN+rVV10": 1.11, "optB88-vdW": 1.05, "RPBE": 0.86, "range": "0.25 eV, 25% of their mean size (0.10 eV without RPBE)"}, "reaction_energy_eV": {"rev-vdW-DF2": 0.26, "r²SCAN+rVV10": 0.21, "optB88-vdW": 0.29, "RPBE": 0.17, "range": "0.12 eV, 52% of their mean size (0.08 eV without RPBE)", "signs": "agree"}, "rates": {"about": "By transition-state theory, at kT/h over the highest in free energy of the top and the two sides, with no tunnelling, diffusion or count of equivalent paths. Where two fragments meet, a constant is per site, and is to be multiplied by both coverages. The adsorbate's atoms vibrate harmonically on a rigid slab, with imaginary modes and those under 50 cm⁻¹ raised to that, which understates the entropy of what is loosely bound.", "°C": [200, 300, 400], "forward": {"rev-vdW-DF2_zero_point_change_to_the_top_eV": -0.04, "rev-vdW-DF2_prefactor_over_the_top_at_300_°C_per_s": "2.6e+13", "log10_rate_constant_per_s": {"rev-vdW-DF2": [3.1, 4.9, 6.3], "r²SCAN+rVV10": [2.0, 4.1, 5.5], "optB88-vdW": [2.7, 4.6, 5.9], "RPBE": [4.7, 6.2, 7.4], "range": [2.7, 2.1, 1.9], "range_without_RPBE": [1.1, 0.8, 0.8]}}, "backward": {"rev-vdW-DF2_zero_point_change_to_the_top_eV": -0.02, "rev-vdW-DF2_prefactor_over_the_top_at_300_°C_per_s": "5.0e+12", "log10_rate_constant_per_s": {"rev-vdW-DF2": [4.9, 6.3, 7.3], "r²SCAN+rVV10": [3.3, 5.0, 6.1], "optB88-vdW": [4.9, 6.3, 7.2], "RPBE": [5.6, 6.9, 7.8], "range": [2.3, 1.9, 1.7], "range_without_RPBE": [1.6, 1.3, 1.2]}}}, "in_rev-vdW-DF2": {"apart": {"Al(acac)(CH3)*": "Al to 2 Al; O to 1 Al (×2); C to 1 Al", "Al(CH3)*": "Al to 4 Al", "acac*": "O to 1 Al; C to 1 Al (×2); O to 2 Al"}, "along_the_path": {"before": {"eV_against_the_top_on_the_structures_mesh": -0.36, "parting_Al1–O19_Å": 1.88, "bonded": "Al to 4 Al; O to 1 Al (×2); C to 1 Al"}, "top": {"eV_against_the_top_on_the_structures_mesh": 0.0, "parting_Al1–O19_Å": 2.67, "bonded": "Al to 4 Al; O to 1 Al (×2); C to 1 Al"}, "after": {"eV_against_the_top_on_the_structures_mesh": -0.01, "parting_Al1–O19_Å": 2.97, "bonded": "Al to 4 Al; O to 1 Al (×2); C to 1 Al (×2)"}}, "at_the_top": {"bonds_to_the_slab_Å": {"Al1–Al(s)": [2.6, 2.68, 2.71, 2.77], "O11–Al(s)": [1.8], "C14–Al(s)": [2.1], "O19–Al(s)": [1.79]}, "own_bonds_Å": {"Al1–C2": 1.97, "C6–C10": 1.5, "C10–O11": 1.33, "C10–C12": 1.39, "C12–C14": 1.5, "C14–C15": 1.53, "C14–O19": 1.43}, "bader_charge_e": -1.94, "bader_charges_e": {"Al1": 1.02, "C2": -0.7, "C6": 0.02, "C10": 0.58, "O11": -1.35, "C12": -0.23, "C14": -0.03, "C15": 0.03, "O19": -1.32}, "work_function_eV": {"clean": 3.87, "with_it": 4.02}, "largest_move_of_a_slab_atom_Å": 0.36, "wavenumbers_cm-1": "79i 28 57 78 105 118 130 147 155 166 187 197 225 235 277 326 341 383 438 464 549 591 620 637 649 659 789 836 880 940 986 1005 1006 1047 1124 1152 1180 1325 1338 1344 1393 1399 1406 1415 1419 1436 1500 2897 2912 2942 2958 2966 2989 3017 3027 3034 3041", "structure_Å": "Al1 0.00 0.00 1.94; C2 0.02 0.09 3.91; H3 -0.90 0.56 4.28; H4 0.87 0.68 4.25; H5 0.08 -0.92 4.34; C6 1.79 6.31 3.26; H7 1.17 6.18 4.17; H8 1.37 7.17 2.71; H9 2.82 6.54 3.57; C10 1.71 5.05 2.44; O11 0.51 4.85 1.89; C12 2.79 4.19 2.35; H13 3.69 4.54 2.87; C14 2.82 2.73 2.00; C15 3.54 1.94 3.10; H16 4.56 2.30 3.25; H17 2.99 2.01 4.05; H18 3.59 0.87 2.82; O19 1.50 2.21 1.81; Al(s) -1.62 1.09 0.06; Al(s) 1.64 -0.88 0.02; Al(s) 1.02 1.84 0.13; Al(s) -1.04 -1.63 0.21; Al(s) 0.34 4.68 0.11; Al(s) 3.80 2.60 0.14"}}, "run_times": ["a search for a fragment's poses with the learned potential PET-MAD (109 atoms): 1,089 s on 16 vCPUs (AMD EPYC).", "a search for a step's saddles with the learned potential PET-MAD (109 atoms): 2,740 s on 16 vCPUs (Intel Xeon).", "rev-vdW-DF2 search for a saddle and its ends in our DFT code, with the learned potential PET-MAD choosing the steps, 2 runs (109 atoms): 580 to 1,085 s each on 16 vCPUs (Intel Xeon).", "rev-vdW-DF2 relaxation of a slab in our DFT code (90 atoms): 31 s on 16 vCPUs (AMD EPYC).", "rev-vdW-DF2 single point on a slab in our DFT code, with a search for lower electronic states, 3 runs (90 to 109 atoms): 22 to 587 s each on 16 vCPUs (AMD EPYC, Intel Xeon).", "r²SCAN+rVV10 single point on a slab in our DFT code, with a search for lower electronic states, 2 runs (90 to 109 atoms): 157 to 209 s each on 16 vCPUs (AMD EPYC, Intel Xeon).", "optB88-vdW single point on a slab in our DFT code, with a search for lower electronic states, 2 runs (90 to 109 atoms): 79 to 123 s each on 16 vCPUs (AMD EPYC, Intel Xeon).", "RPBE single point on a slab in our DFT code, with a search for lower electronic states, 2 runs (90 to 109 atoms): 36 to 205 s each on 16 vCPUs (AMD EPYC, Intel Xeon).", "searches for saddles and their ends with a learned potential, and not DFT (109 atoms): 29 s on one shared H100.", "rev-vdW-DF2 force constants of an adsorbate by finite differences in our DFT code, 4 runs (109 atoms): 572 to 1,975 s each on 16 vCPUs (AMD EPYC, Intel Xeon)."]}